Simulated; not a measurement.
{"formula": "NaLi3Ce2Se6", "space_group": "C2/m", "property": "orbital make-up of the electronic states", "method": {"name": "r²SCAN, with Löwdin's projections of the states", "program": "our DFT code", "known_error": "In our tests on 61 crystals, our DFT code and VASP agreed within 0.05 eV on a centre and 1 point on a share nine times in ten, but another choice of orbitals often changes a share by 10 to 60% of itself, and typically moves a centre by 0.1 eV, or by 0.3 for an early metal's d and 0.7 for a metal's p."}, "notes": ["Our DFT code projects the states on free atoms' orbitals, made orthogonal by Löwdin's method, and our own script averages over energy, so counts and shares are approximate.", "A shell's centre is the mean energy of the middle 80% of its filled states, over all its element's atoms, and its marks are the means around their 10% and 90% points. Its count includes its share of the bonds, so a formally empty shell has one too.", "Energies are from the valence-band top, and states are counted down to −12 eV, or −17 for Ce 5d and Se 4p. A shell may have gaps between its marks, so its centre is a mean and needn't be a level. Weight in a distant band can pull a mark far out, and the centre too.", "The shares of the highest filled and the lowest empty state are means over any states that are degenerate with them. Those within 0.3 eV can differ, since a flatter band nearby can outweigh that state.", "The rest of the states lies in shells that aren't named, such as most elements' outer s, or in no orbital, as between the atoms. Most metals' empty p shells aren't projected on, so their neighbours' counts and shares take in part of that weight.", "The d shell of Ce is wide enough to take in part of the neighbours' states, so its weight in the filled states can be too high.", "These states are calculated without spin–orbit coupling, which would split Ce 4f and Se 4p.", "The remaining notes are on the crystal's structure and ground state.", "r²SCAN leaves the 4f electron of trivalent Ce at the Fermi level, which can make an insulator a metal. A partly filled 4f shell has several states in r²SCAN, and a calculation can end in one that is up to 0.1 eV per atom above the lowest."], "caution": "The crystal's structure or ground state is in some doubt; see the notes after the results.", "values": {"filled_shells": {"Ce 5d": {"electrons_per_atom": 2.2, "centre_eV": null, "lower_mark_eV": null, "upper_mark_eV": -1.0}, "Ce 4f": {"electrons_per_atom": 1.0, "centre_eV": -0.91, "lower_mark_eV": -1.9, "upper_mark_eV": -0.3}, "Se 4p": {"electrons_per_atom": 4.7, "centre_eV": -1.63, "lower_mark_eV": -2.9, "upper_mark_eV": -0.5}}, "shares_within_0.3_eV_of_the_valence_band_top_percent": {"Se 4p": 82, "Ce 4f": 11, "Ce 5d": 5, "the rest": 2}, "shares_within_0.3_eV_of_the_conduction_band_bottom_percent": {"Ce 4f": 96, "Se 4p": 2, "Ce 5d": 1, "the rest": 1}, "shares_of_the_highest_filled_state_percent": {"Se 4p": 82, "Ce 4f": 10, "Ce 5d": 7, "the rest": 1}, "shares_of_the_lowest_empty_state_percent": {"Ce 4f": 99}}, "structure": {"cell": {"a": 17.294, "b": 4.173, "c": 8.097, "beta": 101.69}, "sites": [["Na", "2a", 0, 0, 0], ["Li", "2c", 0, 0, 0.5], ["Li", "4i", 0.3392, 0, 0.1654], ["Ce", "4i", 0.3421, 0, 0.6792], ["Se", "4i", 0.1687, 0, 0.5757], ["Se", "4i", 0.1741, 0, 0.0902], ["Se", "4i", 0.4986, 0, 0.2641]], "relaxed_in": "r²SCAN", "starting_structure": "a calculated one from the Alexandria database"}, "ground_state": {"method": "r²SCAN", "program": "our DFT code", "energy_above_hull_meV_per_atom": 60, "magnetic_order": "none"}, "notes_on_the_results": {"notes": ["Part of Ce 5d lies far down, among the s bands, which pull its lower mark down to −11.0 eV, and can pull its centre too, which comes out at −3.00 eV, so neither is given as a value.", "The remaining notes are on the crystal's structure and ground state.", "At its size, the gap in r²SCAN is typically 20 to 40% too narrow, by our tests, and can be under half the real one.", "Its Ce comes out tetravalent, with no moment, which is doubtful in a compound without N, O, F or Cl: in our tests Ce was trivalent in all 30 such compounds that had a gap and a measured structure, though most of their formulas ask for that. So the real crystal, if it exists, may have moments on Ce, and then a narrower gap or none, whatever the method's usual error."]}, "run_times": {"this_property": ["Our DFT code, r²SCAN single point with density of states (12 atoms, 196 k-points, 1,372-point k-mesh for the density of states): 92 s on 16 vCPUs (Intel Xeon)."]}}